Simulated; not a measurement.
{"formula": "Mo2IrPd", "space_group": "Pmm2", "property": "electric field gradients and quadrupole couplings", "method": {"name": "r²SCAN", "program": "our DFT code", "known_error": "These runs use's own PAW data, which differ from the ground state's."}, "notes": ["The gradients are for atoms at rest. Vzz is the tensor's principal value of largest size. A coupling is the size of eQVzz/h, for the isotope's tabulated quadrupole moment Q (Stone, IAEA, INDC(NDS)-0833, 2021). A site's number counts its element's sites in the structure's order.", "Spin–orbit coupling is left out, which can move the gradients at and beside Ir. In our tests it moved some heavy elements' by next to nothing, and Bi's in Bi₂Se₃ by over half."], "caution": "Some of these results are doubtful; see the notes after them.", "structure": {"cell": {"a": 2.747, "b": 4.435, "c": 4.864}, "sites": [["Mo", "1a", 0, 0, 0], ["Mo", "1b", 0, 0.5, 0.3355], ["Ir", "1c", 0.5, 0, 0.5], ["Pd", "1d", 0.5, 0.5, 0.8374]], "relaxed_in": "r²SCAN", "starting_structure": "a calculated one from the Open Quantum Materials Database"}, "values": {"sites": {"Mo1": {"Vzz_1e21_V_per_m2": 2.82, "asymmetry": 0.12, "isotope": "95Mo", "quadrupole_coupling_size_MHz": 1.5, "highest_NQR_line_MHz": 0.448}, "Mo2": {"Vzz_1e21_V_per_m2": -9.44, "asymmetry": 0.44, "isotope": "95Mo", "quadrupole_coupling_size_MHz": 5.02, "highest_NQR_line_MHz": 1.45}, "Ir": {"Vzz_1e21_V_per_m2": 3.96, "asymmetry": 0.26, "Vzz_axis": "along c", "isotope": "191Ir", "quadrupole_coupling_size_MHz": 78.1, "highest_NQR_line_MHz": 39.5}, "Pd": {"Vzz_1e21_V_per_m2": 3.45, "asymmetry": 0.06, "isotope": "105Pd", "quadrupole_coupling_size_MHz": 55.0, "highest_NQR_line_MHz": 16.5}}}, "ground_state": {"method": "r²SCAN", "program": "our DFT code", "energy_above_hull_meV_per_atom": 41, "magnetic_order": "none"}, "notes_on_the_results": {"notes": ["By Löwdin's projections in our DFT code, Ir's d orbitals hold 7.86 electrons, and dxy + dx²−y² − (dxz + dyz)/2 − dz² is 0.00, with z along the axis of Vzz. These counts move charge from anions to cations, so they compare only between sites with like neighbours, and to about 0.03 electron. A positive imbalance makes Vzz more positive, but uneven p orbitals, which aren't counted, often outweigh it.", "The gradient at Pd is what is left of large parts that cancel. In our repeats of gradients over 0.3 × 10²¹ V/m² that passed our other checks, our DFT code's and VASP's sizes differed by over a quarter at 3 of 36 sites of Pd.", "The gradient at Ir is less sure than the known error says.", "At Mo1, Mo2 and Pd, a coarser mesh of k-points may change the gradient by up to a quarter, or by 0.04 × 10²¹ V/m² where it is small."]}, "run_times": {"this_property": ["Our DFT code, r²SCAN single point with electric field gradients (4 atoms, 16,704 k-points): 67 s on 16 vCPUs (Intel Xeon).", "Our DFT code, r²SCAN single point with electric field gradients on a coarser k-mesh as a check (4 atoms, 6,552 k-points): 2.2 min on 4 vCPUs (Intel Xeon).", "Our DFT code, r²SCAN single point (4 atoms, 3,520 k-points): 53 s on 4 vCPUs (AMD EPYC).", "Together these used 30 vCPU-minutes."]}}